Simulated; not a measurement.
{"formula": "EuGa2Si2O8", "space_group": "P-3", "property": "lattice thermal conductivity", "of": {"temperature_K": 600}, "method": {"name": "the phonons' Boltzmann equation with three-phonon, four-phonon and isotope scattering but none by electrons or spins, and wave-like tunnelling between branches, on forces from r²SCAN", "program": "The DFT code, phono3py 4.13 and FourPhonon 1.3, with our own scripts for the force constants", "known_error": "In our test of r²SCAN near 300 K on 7 crystals with such strongly damped phonons, it was typically a factor of 1.4 from the measured value, and mostly too low. None of those was a metal or a magnet, or held hydrogen."}, "notes": ["The crystal is taken as perfectly ordered, and any mixing of its elements on one kind of site, as in a solid solution, would usually lower the conductivity, and greatly if their masses differ widely.", "The conductivity is a mean over directions, for the perfect lattice as it is at 0 K, whether or not that survives to this temperature.", "The force constants were fitted to the forces in 108 randomly displaced supercells, without the long-range forces of Born charges, which need a gap.", "The forces are those of the ferromagnetic state that was calculated, at 0 K. Heat that the spins carry is left out, and so is their scattering of phonons. That scattering would lower the lattice's part, above all where the spins are disordered.", "In r²SCAN the crystal has no gap, or one of under 0.1 eV. Heat that electrons carry, which is most of a good metal's, is left out, and so is their scattering of phonons. In our test, InAs, InSb and black phosphorus, whose calculated gaps are under 0.1 eV, came within 13% of their measured conductivities. Cu, TiC and θ-TaN came within 15% of the lattice's part in published calculations that have that scattering, but W was 4 times as high. Al was about 2 to 3.5 times as high as published even without it. TiN, HfN, TaC and NbC, which were checked for their high values, were 4 to 9 times as high as published lattice parts.", "The strongest bonds set the cubic forces' share, which says little of a loosely held atom.", "The carriers' medians are weighted by the heat that each mode carries, and that of the free path needn't be the product of the other two. These medians follow whichever modes still carry the heat, so more scattering can raise them.", "Branches are counted from the lowest at each wavevector.", "The phonons' mesh has 567 wavevectors, and a listed mode's share of the heat is that of all its equivalent wavevectors together. The modes nearest Γ also stand for the longer waves that the mesh misses, so their shares, and those of the lowest frequencies, depend on the mesh. The four-phonon rates are sampled at random, so the lifetime and share of a mode that is scattered mostly that way can be far off.", "Tunnelling between branches is in the conductivity, and is left out of the shares of the heat and of the medians.", "An element's sites are numbered in the order in which the structure lists them.", "The heat capacity and the diffusivity too are the vibrations' alone.", "The supercells' electrons are smeared by 0.2 eV, which weakens any anomaly that comes from the Fermi surface.", "Wavevectors q are in the reciprocal axes of the conventional cell.", "The remaining notes are on the crystal's structure and ground state.", "r²SCAN can make the volume of a compound of divalent Eu 5% too small.", "r²SCAN can choose the wrong magnetic order in a metal."], "caution": "Some of these results are doubtful; see the notes after them.", "structure": {"cell": {"a": 5.247, "c": 7.74}, "sites": [["Eu", "1a", 0, 0, 0], ["Ga", "2d", "1/3", "2/3", 0.2914], ["Si", "2d", "1/3", "2/3", 0.7255], ["O", "2d", "1/3", "2/3", 0.5208], ["O", "6g", 0.0199, 0.4041, 0.8024]], "relaxed_in": "r²SCAN", "starting_structure": "a calculated one, made by putting other elements into a structure from the Materials Project or the Crystallography Open Database and relaxing it with the learned potential PET-OMat"}, "values": {"conductivity_W_per_m_K": 1.4, "conductivity_by_axis_W_per_m_K": {"a": 1.5, "b": 1.5, "c": 1.2}, "isotopically_pure_conductivity_W_per_m_K": 1.4, "conductivity_in_100_nm_grains_W_per_m_K": 1.3, "conductivity_by_axis_within_one_100_nm_grain_W_per_m_K": {"a": 1.4, "b": 1.4, "c": 1.1}, "frequency_below_which_heat_is_carried_in_100_nm_grains_cm-1": {"50%": 55, "90%": 273}, "percent_of_heat_by_the_lowest_three_branches_in_100_nm_grains": 65, "lattice_thermal_diffusivity_mm2_per_s": 0.55, "isochoric_heat_capacity_MJ_per_m3_K": 2.58, "heat_carriers": {"median_free_path_nm": 7.9, "median_speed_km_per_s": 2.4, "median_lifetime_ps": 3.0, "percent_of_heat_capacity_that_carries_half_the_heat": 0.83}, "frequency_below_which_heat_is_carried_cm-1": {"50%": 52, "90%": 204}, "percent_of_heat_by_frequency_cm-1": {"0 to 50": 48, "50 to 100": 29, "100 to 150": 9, "150 to 200": 4, "200 to 250": 1, "250 to 300": 3, "300 to 350": 0, "350 to 400": 0, "400 to 450": 1, "over 450": 5}, "percent_of_heat_by_branch": {"1": 24, "2": 29, "3": 17, "4": 3, "5": 3, "6": 3, "7 to 39": 21}, "modes_that_carry_the_most_heat": [{"branch": 2, "at": "q = (1/9, 0, 0)", "equivalent_wavevectors": 6, "frequency_cm-1": 24, "speed_km_per_s": 2.7, "lifetime_ps": 18, "percent_of_heat": 5.8}, {"branch": 3, "at": "q = (1/9, 0, 0)", "equivalent_wavevectors": 6, "frequency_cm-1": 47, "speed_km_per_s": 5.1, "lifetime_ps": 3.8, "percent_of_heat": 4.5}, {"branch": 2, "at": "q = (0, 1/9, 1/7)", "equivalent_wavevectors": 6, "frequency_cm-1": 31, "speed_km_per_s": 2.9, "lifetime_ps": 13, "percent_of_heat": 3.9}, {"branch": 2, "at": "q = (1/9, 0, 1/7)", "equivalent_wavevectors": 6, "frequency_cm-1": 30, "speed_km_per_s": 2.8, "lifetime_ps": 12, "percent_of_heat": 3.4}, {"branch": 1, "at": "q = (1/9, 0, 0)", "equivalent_wavevectors": 6, "frequency_cm-1": 22, "speed_km_per_s": 2.6, "lifetime_ps": 10, "percent_of_heat": 3.3}, {"branch": 3, "at": "q = (0, 0, 1/7)", "equivalent_wavevectors": 2, "frequency_cm-1": 34, "speed_km_per_s": 5.4, "lifetime_ps": 9.8, "percent_of_heat": 3.3}, {"branch": 1, "at": "q = (0, 1/9, 1/7)", "equivalent_wavevectors": 6, "frequency_cm-1": 30, "speed_km_per_s": 2.7, "lifetime_ps": 9.9, "percent_of_heat": 2.6}, {"branch": 3, "at": "q = (0, 1/9, 1/7)", "equivalent_wavevectors": 6, "frequency_cm-1": 55, "speed_km_per_s": 4.8, "lifetime_ps": 3.0, "percent_of_heat": 2.6}], "heat_capacity_weighted_anharmonic_linewidth_percent_of_frequency": 6.6, "that_linewidth_without_four_phonon_scattering_percent": 3.7, "cubic_forces_at_classical_thermal_displacements_percent_of_harmonic": 21, "four_phonon_percent_of_heat_carrying_phonons_scattering": 27, "tunnelling_percent_of_conductivity": 27}, "ground_state": {"method": "r²SCAN", "program": "dft", "energy_above_hull_meV_per_atom": 1, "magnetic_order": "ferromagnetic", "kind_of_order_is_decided_in_this_method": false}, "notes_on_the_results": {"notes": ["The conductivity would be 35% higher without four-phonon scattering, and unchanged in the relaxation-time approximation.", "Our own correction for the longest sound waves, which phono3py's mesh samples poorly, gives 11% of the conductivity.", "The grains' walls are taken to scatter every phonon. The conductivity in grains includes 0.38 W/(m K) of tunnelling, which was calculated again with the walls' scattering added to the modes' widths. The values by axis within one grain include tunnelling.", "Tunnelling isn't calculated again for the mean values without four-phonon scattering and with one isotope of each element, but is held at 0.38 W/(m K).", "By the fitted force constants, the lowest optical mode at Γ is 86 cm⁻¹, moving the atoms mostly perpendicular to c, with 48% of its kinetic energy on Ga, 38% on O (37% on O2) and 13% on Si; and the lowest mode of the waves that double the cell, at L, is 33 cm⁻¹, moving the atoms mostly perpendicular to c, with 53% of its kinetic energy on Eu, 21% on O (14% on O2) and 19% on Ga. Under 40 cm⁻¹ the fit can be off by tens of cm⁻¹, and can hide a weak instability. A mode can be low because its atoms are heavy, so these shares needn't show which atom is held most loosely.", "At 600 K its phonons are strongly damped. Heat then also shifts their frequencies, which is left out, and can change the value by a third or more.", "A separate calculation of its harmonic spectrum, by frozen waves, found no imaginary mode at its own wavevectors.", "The remaining notes are on the crystal's structure and ground state.", "Going by its formulas, the lowest mixture of competing phases holds more trivalent Eu than the crystal does. r²SCAN binds that ion too weakly, and so puts the crystal too low against that mixture.", "The magnetic order is undecided, since the lowest states are too close to rank with confidence.", "r²SCAN puts europium's filled 4f states too high, which often closes a gap, and then makes its magnetic order unreliable. In that functional the crystal's electrons nearly fill whole bands, so the real one may well be a semiconductor."]}, "run_times": {"this_property": ["Drawing of randomly displaced supercells: 2 s on 4 vCPUs (Intel Xeon).", "r²SCAN single point, 112 runs (spin-polarised): from 17 s (39 atoms, 30 k-points) to 4.0 min (65 atoms, 48 k-points) on 16 vCPUs, summing to 2.3 h.", "phono3py and FourPhonon, phonon Boltzmann transport with three-phonon scattering and randomly sampled four-phonon processes, after a fit of force constants to given forces (13 atoms, 567 three-phonon q-points): 2.6 min on 16 vCPUs (AMD EPYC).", "Together these used 37 vCPU-hours."]}}